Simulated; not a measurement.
{"formula": "Ba12CaAg6", "space_group": "Im-3", "property": "Bader charges", "method": {"name": "r²SCAN, with Bader's analysis of the density", "program": "our DFT code", "known_error": "In our tests on over 100 crystals, our DFT code's and VASP's mean charges of an element differed by 0.01 e in the median, and by about 0.3 e at most, in perchlorates, where our DFT code's match a calculation with all the electrons."}, "notes": ["A Bader charge is not an oxidation state: in a salt it's usually smaller, and in an alloy it also counts how the atoms share the space.", "Our own script averages the atoms' charges, and gives any maximum of the density on a bond between two like atoms of a non-metal or metalloid to those atoms.", "Electrons between the atoms, as in an electride, count as an atom's unless the density has a maximum there.", "The remaining notes are on the crystal's structure and ground state.", "r²SCAN can give a metal moments that are too large, or that the real one lacks, and can choose the wrong order."], "caution": "The crystal's structure or ground state is in some doubt; see the notes after the results.", "values": {"mean_charges_e": {"Ba": 0.84, "Ca": -1.39, "Ag": -1.36}, "mean_basin_volumes_Å3": {"Ba": 43.4, "Ca": 87.2, "Ag": 45.1}, "electrons_outside_the_atoms_per_formula_unit": 0.53}, "structure": {"cell": {"a": 12.143}, "sites": [["Ba", "24g", 0, 0.1821, 0.3119], ["Ca", "2a", 0, 0, 0], ["Ag", "12e", 0.1167, 0, 0.5]], "relaxed_in": "r²SCAN", "starting_structure": "a calculated one from the Alexandria database"}, "ground_state": {"method": "r²SCAN", "program": "our DFT code", "energy_above_hull_meV_per_atom": 15, "magnetic_order": "ferromagnetic", "kind_of_order_is_decided_in_this_method": false}, "notes_on_the_results": {"notes": ["The density has maxima away from the nuclei, whose 0.53 electrons per formula unit belong to no atom.", "The remaining notes are on the crystal's structure and ground state.", "The magnetic order is undecided, since a rougher run with opposed spins, which are slight within the atomic spheres, ended near or below parallel spins and wasn't followed up."]}, "run_times": {"this_property": ["Our DFT code, r²SCAN single point with Bader charges, 2 runs (19 atoms, 5×5×5 k-mesh, spin-polarised): 3.1 to 8.0 min each on 16 vCPUs (AMD EPYC)."]}}